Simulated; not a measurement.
{"formula": "AgAu4Zn2Si", "space_group": "R-3m", "property": "optical response and colour of a metal", "method": {"name": "r²SCAN", "program": "dft", "known_error": "In our tests on 21 metals, its reflectance near 633 nm missed the measured one by 4 percentage points in the median, but by 19 to 28 in copper, TiN and AuAl₂, and in an earlier test by 38 in VN."}, "notes": ["The spectrum is that of independent particles, without local fields or spin–orbit coupling. The free electrons' damping isn't calculated, but taken as 0.1 eV. The transitions between bands are smeared by 0.1 eV, and their lifetimes, which would smooth peaks and dips, are left out.", "A reflectance is a flat surface's at normal incidence, and the colour is that of its mirror reflection in daylight. They and ε are means over polarisations. The film is free-standing and has that mean ε, and the sunlight is AM1.5G. The sphere is far smaller than the wavelength, and a value for a range is a mean over photon energy.", "r²SCAN puts the filled d bands of Au too high, so any transitions from them begin too low, in a true metal by some tenths of an eV.", "The lowest plasmon is taken as the first energy at which ε₁ rises through zero with an ε₂ under 2, or under 5 if that zero is sharp. The strongest peak of energy loss can lie far higher. Over 8 eV ε₁ often grazes zero, so the plasmon can be many eV wide, and another zero could have counted. Its energy hasn't been tested against measurement."], "structure": {"cell": {"a": 4.378, "c": 24.421}, "sites": [["Ag", "3a", 0, 0, 0], ["Au", "6c", 0, 0, 0.1324], ["Au", "6c", 0, 0, 0.3986], ["Zn", "6c", 0, 0, 0.2861], ["Si", "3b", 0, 0, 0.5]], "relaxed_in": "r²SCAN", "starting_structure": "a calculated one from the Alexandria database"}, "values": {"unscreened_plasma_energy_of_free_electrons_eV": 7.23, "least_unscreened_plasma_energy_over_polarisations_eV": 6.78, "polarisation_of_plasmon_and_onset": "none, as they are those of the mean ε", "lowest_plasmon_eV": 11.81, "interband_onset_eV": null, "reflectance_percent": {"450 nm": 73, "550 nm": 75, "633 nm": 77, "650 nm": 78}, "permittivity_at_633_nm": {"ε1": -20, "ε2": 15}, "interband_ε2": {"0.5 eV": 107, "0.75 eV": 69, "1 eV": 44, "1.25 eV": 32, "1.5 eV": 25, "2 eV": 14, "3 eV": 6.5, "5 eV": 4.5}, "plasmonic_quality_−ε1/ε2_at_633_nm": 1.3, "colour_CIELAB": {"L*": 90, "a*": 0, "b*": 2, "C*": 2}, "sunlight_absorbed_by_an_opaque_piece_percent": 20, "daylight_through_a_10_nm_film_percent": 25, "width_of_hyperbolic_range_eV": 0.0, "absorption_of_a_small_sphere_in_water_um2_per_um3": {"400 to 700 nm": 14, "700 to 1350 nm": 2.3}, "mean_interband_ε2_from_800_to_2500_nm": 51}, "ground_state": {"method": "r²SCAN", "program": "dft", "energy_above_hull_meV_per_atom": 103, "magnetic_order": "none"}, "notes_on_the_results": {"notes": ["The free electrons' plasma energy is 7.23 eV (7.4 across c and 6.8 along c). The mean ε₁ first rises through zero at 7.47 eV, but with an ε₂ of 3.3 that is too damped to count as a plasmon. With such a loss a zero counts only if its width is under a fifth of its energy, and this one's width is 5.30 eV. The lowest zero that is sharp, or has little loss, is the plasmon at 11.81 eV.", "Up to 8 eV, the mean ε₂ of the transitions between bands has a local peak of 112 at 0.4 eV. It is already over 1 at 0.3 eV, the lowest energy that is looked at, so no onset is given. A clear window, in which it stays under 1 just above the plasmon, is looked for only where the plasmon lies under 5 eV.", "At 633 nm, by axis, ε is −16 + 15i across c and −28 + 15i along c. Depending on the polarisation, it reflects 74% across c and 84% along c, a contrast of 10 points.", "Between 0.5 and 5 eV, a small sphere of it in water absorbs with its most prominent peak at 4.02 eV, where its cross-section for each volume is 101 μm² per μm³ and ε is −2.7 + 3.5i. The sphere's plasmon needs ε₁ near −3.5 and a small ε₂.", "From 7.34 eV to 7.55 eV, ε₁ is negative for one polarisation and positive for another. But to count as hyperbolic it has to be larger in size than ε₂ in both, and no such range is 0.05 eV wide. Within that stretch it comes nearest at 7.51 eV, where ε is 0.13 + 3.5i across c and −0.11 + 2.7i along c."]}, "run_times": {"this_property": ["r²SCAN single point with independent-particle optics (8 atoms, 500 k-points, 104 bands, k·p interpolation between the k-points): 43 s on 4 vCPUs (AMD EPYC)."]}}